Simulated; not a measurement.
{"formula": "GeS", "space_group": "P2_1/m", "property": "relaxed structure and formation energy", "method": {"name": "r²SCAN+rVV10", "program": "dft", "known_error": "On crystals of molecules or chains in our tests, it missed measured formation enthalpies by 0.07 eV per atom and volumes by 3% on average. Its competing phases and elements may have used any of our builds. Put on one zero, their energies agreed within 0.13 meV per atom in nine of ten, but about one magnetic run in fifty ended in another state."}, "notes": ["A learned potential took the relaxation's first steps, and DFT finished it. No distortion of lower symmetry was looked for, except any that an order of spins or orbitals brings, so the crystal may be unstable against one.", "The hull is built from a list of measured and predicted phases of these elements, in the same method. Most of those were relaxed by a learned potential and then loosely by DFT, which in a few left the potential's cell as it was.", "The formation energy is relative to diamond Ge and orthorhombic S₈."], "caution": "Some of these results are doubtful; see the notes after them.", "structure": {"cell": {"a": 4.495, "b": 3.636, "c": 5.639, "beta": 110.66}, "sites": [["Ge", "2e", 0.2421, 0.25, 0.389], ["S", "2e", 0.1326, 0.25, 0.7771]], "relaxed_in": "r²SCAN+rVV10", "before_relaxation": {"source": "a calculated one from the Alexandria database", "space_group": "P2_1/m", "cell": {"a": 4.623, "b": 3.68, "c": 5.831, "beta": 109.29}, "sites": [["Ge", "2e", 0.2413, 0.25, 0.3937], ["S", "2e", 0.1209, 0.25, 0.7686]]}}, "values": {"formation_energy_eV_per_atom": -0.25, "energy_above_hull_meV_per_atom": 50, "cohesive_energy_eV_per_atom": 3.82, "band_gap_eV": 0.21, "gap_is_direct": false, "least_direct_gap_eV": 0.53, "density_g_per_cm3": 4.03, "volume_Å3_per_atom": 21.56, "magnetic_order": "none", "dimensions_of_bonding": 1, "is_polar": false, "nearest_neighbours_Å": {"Ge–S": 2.41}, "neighbours": {"Ge": "3 S (1 at 2.41 and 2 at 2.43 Å) and 2 Ge at 2.86 Å [GeS₃, with angles of 91 and 97°]", "S": "3 Ge (1 at 2.41 and 2 at 2.43 Å)"}, "lowest_mixture_of_other_formulas": [{"formula": "GeS2", "space_group": "I-42d", "share_of_atoms": 0.75, "formation_energy_eV_per_atom": -0.399, "structure_is_from": "the Materials Project"}, {"formula": "Ge", "share_of_atoms": 0.25}], "energy_above_that_mixture_meV_per_atom": 50}, "measured": ["Measured on GeS (orthorhombic): band gap 1.6 eV (indirect).", "Measured on GeS (phase not stated): band gap 1.65 eV (direct).", "Measured on GeS (Pnma): cohesive energy 715 kJ/mol (heats of formation).", "Measured on GeS (Pnma): cohesive energy 715 kJ/mol, or 3.71 eV per atom (heats of formation).", "Measured on GeS (amorphous): density 3.31 g/cm³ (freshly precipitated powder).", "Measured on GeS (amorphous): density 3.31 g/cm³ (red-brown form, specific gravity).", "Measured on GeS (Pnma): formation enthalpy -69 kJ/mol (298 K).", "Measured on GeS (orthorhombic, Pnma): formation enthalpy -0.358 eV/atom.", "Measured on GeS (orthorhombic, Pnma): formation enthalpy -69 kJ/mol.", "Measured on GeS (Pnma): smallest direct gap 1.59 eV (single crystal, 295 K, photoreflectance).", "Measured on GeS (Pnma): smallest direct gap 1.6 eV (single crystal, room-temperature absorption).", "Measured on GeS (Pnma): volume 20.48 Å³/atom (diffraction)."], "notes_on_the_results": {"notes": ["With a gap as narrow as this crystal's, r²SCAN+rVV10 can put the wrong valley lowest, as it does in Ge.", "Through its 3 S, Ge shares edges with 2 Ge, and corners with 2 Ge (Ge–S–Ge 97°).", "The strongest bonds, judged by their lengths, form chains, and the shortest contact between those is Ge–Ge at 2.86 Å.", "Another structure of this formula, a measured one (COD 2107064) in space group Pnma, whose strongest bonds, judged by their lengths, form layers, lies 30 meV per atom below the crystal. That structure has a formation energy of −0.280 eV per atom and 21.1 Å³ per atom, and is listed with 8 atoms in its primitive cell. On its own mesh of k-points, that structure's gap is 1.3 eV in r²SCAN+rVV10.", "No moments survive from a start with parallel spins.", "The band gap is indirect, from a point near k = (0.4, 0, −0.67) to the zone-boundary point k = (0.5, 0, 0). The least direct gap lies at a point near k = (0.43, 0, 0.23). Here k is in the reciprocal axes of the conventional cell.", "In r²SCAN+rVV10, a gap as narrow as this crystal's is often half the real one, or less."]}, "run_times": {"relaxation_and_ground_state": ["The learned potential PET-MAD, first guess at the structure, which DFT may not use (4 atoms): 10 s on 4 vCPUs (Intel Xeon).", "r²SCAN+rVV10 single point, 3 runs (4 atoms): from 5 s (144 k-points, light settings) to 8 s (96 k-points, spin-polarised) on 4 vCPUs (AMD EPYC), summing to 19 s.", "r²SCAN+rVV10 relaxation (4 atoms, 200 k-points, 9 steps): 16 s on 4 vCPUs (AMD EPYC).", "r²SCAN+rVV10 relaxation (4 atoms, 420 k-points, 7 steps): 9 s on 16 vCPUs (AMD EPYC).", "r²SCAN+rVV10 single point with band energies (4 atoms, 270 k-points, bands at 390 k-points): 15 s on 16 vCPUs (Intel Xeon).", "r²SCAN+rVV10 single point with band energies, 4 runs (4 atoms, 270 k-points): from 5 s (bands at 20 k-points) to 9 s (bands at 59 k-points) on 4 vCPUs (AMD EPYC), summing to 29 s.", "Together these used 11 vCPU-minutes."]}}